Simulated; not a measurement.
{"formula": "La2MgPtO6", "space_group": "R-3", "property": "lattice thermal conductivity", "of": {"temperature_K": 600}, "method": {"name": "the phonons' Boltzmann equation with three-phonon, four-phonon and isotope scattering, and wave-like tunnelling between branches, on forces from r²SCAN", "program": "The DFT code, phono3py 4.13 and FourPhonon 1.3, with our own scripts for the force constants", "known_error": "In our tests near 300 K, some in PBEsol, crystals that were too anharmonic for this method or had imaginary modes came out at 0.3 to 4 times the measured value."}, "notes": ["The crystal is taken as perfectly ordered, and any mixing of its elements on one kind of site, as in a solid solution, would usually lower the conductivity, and greatly if their masses differ widely.", "Wavevectors q are in the reciprocal axes of the conventional cell.", "The values leave out spin–orbit coupling.", "The remaining notes are on the crystal's structure and ground state.", "In our tests on compounds of Rh, Ir, Pd, Pt or Au with oxygen or a halogen, the gap in r²SCAN was typically 30 to 50% narrower than HSE06's, which may itself be too wide."], "caution": "Some of these results are doubtful; see the notes after them.", "structure": {"cell": {"a": 5.666, "c": 13.361}, "sites": [["La", "6c", 0, 0, 0.2508], ["Mg", "3a", 0, 0, 0], ["Pt", "3b", 0, 0, 0.5], ["O", "18f", 0.0028, 0.4247, 0.2496]], "relaxed_in": "r²SCAN", "starting_structure": "a calculated one from the Alexandria database"}, "values": {"conductivity_W_per_m_K": null}, "ground_state": {"method": "r²SCAN", "program": "dft", "energy_above_hull_meV_per_atom": 8, "magnetic_order": "none"}, "notes_on_the_results": {"notes": ["The conductivity isn't settled, since at 600 K the calculated widths of its phonons are on average 13.8% of their frequencies, and we trust this perturbation theory only up to 8%. Without four-phonon scattering, whose calculated rates are unsure once they are so high, the mean width would be 5.6%. The fitted force constants give no imaginary phonon.", "The solution itself came to 1.19 W/(m K), as a mean over directions. That and the figures below may be far off, and count as no values. In our tests, crystals that were too anharmonic mostly came out at 0.4 to 0.9 times their measured conductivities, but CuI at 4 times. The force constants were fitted to the forces in 142 randomly displaced supercells, with Born charges found by perturbation theory with r²SCAN.", "By direction, the solution came to 1.20 W/(m K) in the plane of a and b, and 1.18 along c.", "The heat capacity is 3.13 MJ/(m³ K). In displacements as large as classical thermal motion's, the cubic forces are 21% of the harmonic ones. The strongest bonds set that figure, which says little of a loosely held atom. Over all the modes, most of which carry little heat, the phonons' widths are on average 13.8% of their frequencies, and would be 5.6% without four-phonon scattering. Four-phonon collisions make 40% of the scattering of those that carry the heat.", "Half of the heat is carried by phonons below 107 cm⁻¹, and nine tenths below 604, in a spectrum that reaches 699 and whose widest gap runs from 494 to 567. Half is carried by free paths of over 0.67 nm, in modes that hold 4.7% of the heat capacity. Half is carried by phonons that are faster than 2.2 km/s, and half by those that live longer than 0.37 ps. These medians follow whichever modes still carry the heat, so more scattering can raise them.", "By frequency, in steps of 100 cm⁻¹ from zero, the shares of the heat are 48, 17, 4, 9, 6, 5 and 11%. By branch, counted from the lowest at each wavevector, the first 6 carry 18, 22, 5, 2, 4 and 3%, and the other 24 together 46%.", "These are the 8 modes with the largest shares of the heat on this mesh of 1,215 wavevectors, each with its number of equivalent wavevectors, its frequency, speed and lifetime, and their joint share: branch 2 at q = (1/9, 0, 0), ×6, 25 cm⁻¹, 3.3 km/s, 4.8 ps, 3.2%; branch 2 at q = (1/9, 0, 1/5), ×6, 30 cm⁻¹, 3.3 km/s, 5.9 ps, 3.1%; branch 1 at q = (1/9, 0, 0), ×6, 22 cm⁻¹, 2.9 km/s, 5.7 ps, 2.9%; branch 2 at q = (0, 1/9, 1/5), ×6, 27 cm⁻¹, 2.9 km/s, 4.9 ps, 1.9%; branch 1 at q = (0, 1/9, 1/5), ×6, 26 cm⁻¹, 2.9 km/s, 4.3 ps, 1.8%; branch 1 at q = (1/9, 0, 1/5), ×6, 28 cm⁻¹, 3.0 km/s, 3.8 ps, 1.5%; branch 3 at q = (1/9, 0, 0), ×6, 44 cm⁻¹, 5.5 km/s, 0.82 ps, 1.5%; branch 2 at q = (0, 0, 1/5), ×2, 16 cm⁻¹, 3.2 km/s, 6.8 ps, 0.9%. The modes nearest Γ also stand for the longer waves that the mesh misses, so their shares, and those of the lowest frequencies, depend on the mesh. The four-phonon rates are sampled at random, so the lifetime and share of a mode that is scattered mostly that way can be far off.", "It would be 63% higher without four-phonon scattering, the same with one isotope of each element, and the same by relaxation times, which treat every collision as resisting the flow. Tunnelling between modes gives 52% of it, or 0.62 W/(m K), which is left out of the shares of the heat above. Our own correction for the longest sound waves, which phono3py's mesh samples poorly, gives 4% of the conductivity. In grains of 100 nm, whose walls scatter every phonon, it is 1.17 W/(m K), or 98% as much. That includes 0.62 W/(m K) of tunnelling, which was calculated again with the walls' scattering added to the modes' widths. Of the heat in those grains, tunnelling aside, half is carried below 115 cm⁻¹ and nine tenths below 607, and the lowest three branches carry 43%. Tunnelling isn't calculated again for the mean values without four-phonon scattering and with one isotope of each element, but is held at 0.62 W/(m K).", "By the fitted force constants, the lowest optical mode at Γ is 50 cm⁻¹, with 72% of its kinetic energy on O and 28% on La; and the lowest mode of the waves that double the cell, at q = (0, 1/2, 1), is 66 cm⁻¹, with 80% of its kinetic energy on La and 20% on O. A mode can be low because its atoms are heavy, so these shares needn't show which atom is held most loosely.", "At 600 K its phonons are strongly damped. Heat then also shifts their frequencies, which is left out, and can change the value by a third or more.", "A separate calculation of its harmonic spectrum, by frozen waves, found no imaginary mode at its own wavevectors.", "The remaining notes are on the crystal's structure and ground state.", "The crystal lies 8 meV per atom above another structure of this formula, one built by analogy with a form of Pr₂MgPtO₆, in space group P2_1/c."]}, "run_times": {"this_property": ["Drawing of randomly displaced supercells: 2 s on 4 vCPUs (Intel Xeon).", "r²SCAN single point, 24 runs (50 atoms): from 8 s (9 k-points) to 15 s (16 k-points) on 16 vCPUs (AMD EPYC), summing to 4.0 min.", "r²SCAN single point, 122 runs: from 11 s (30 atoms, 12 k-points) to 32 s (40 atoms, 12 k-points) on 4 vCPUs (AMD EPYC), summing to 42 min.", "r²SCAN DFPT permittivity and Born charges with their ground state (10 atoms, 5×5×5 k-mesh, further k-points of its own for the field's response): 12 s on 16 vCPUs (AMD EPYC).", "phono3py and FourPhonon, phonon Boltzmann transport with three-phonon scattering and randomly sampled four-phonon processes, after a fit of force constants to given forces (10 atoms, 1,215 three-phonon q-points): 5.6 min on 16 vCPUs (AMD EPYC).", "Together these used 5.4 vCPU-hours."]}}